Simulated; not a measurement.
{"formula": "K3PmTb2Se6", "space_group": "C2/m", "property": "relaxed structure and formation energy", "method": {"name": "r²SCAN+rVV10", "program": "our DFT code"}, "notes": ["A learned potential took the relaxation's first steps, and DFT finished it. No distortion of lower symmetry was looked for, except any that an order of spins or orbitals brings, so the crystal may be unstable against one.", "The hull is built from a list of measured and predicted phases of these elements, in the same method. Most of those were relaxed by a learned potential and then loosely by DFT, which in a few left the potential's cell as it was.", "The density takes Pm's mass number as 145.", "A label such as K1 counts that element's sites, in the structure's order.", "The formation energy is relative to bcc K, double hcp Pm, hcp Tb (taken without spin, though weak 5d moments would lower that metal by about 20 meV per atom in r²SCAN with 4f frozen) and trigonal Se.", "Our list of phases has no other structure of this formula, so none was compared.", "Pm and Tb are calculated as trivalent, with their 4f electrons held in the core, so those moments and levels are left out. Their PAW files are pslibrary's, regenerated with an added f projector that was set by agreement with VASP.", "Holding 4f in the core leaves false steps in formation energy from one lanthanide to the next. The energy above the hull mostly cancels these steps. A frozen 4f shell overstates the lanthanides' contraction. In our r²SCAN tests against measured cells, insulators' volumes were typically 2% too large with Pr or Nd and 1 to 2% too small with Dy to Tm, against 0.5% too large with Y, La or Lu.", "Promethium has no stable isotope, so this crystal is radioactive.", "The gap in r²SCAN+rVV10 is usually too narrow, but the 4f levels that are left out, above all Pr's and Tb's, can really lie inside a wide gap, and make the real one narrower still."], "structure": {"cell": {"a": 7.306, "b": 12.656, "c": 7.942, "beta": 107.87}, "sites": [["K", "2a", 0, 0, 0], ["K", "4g", 0, 0.3345, 0], ["Pm", "2d", 0, 0.5, 0.5], ["Tb", "4h", 0, 0.1668, 0.5], ["Se", "4i", 0.2311, 0, 0.7097], ["Se", "8j", 0.2395, 0.3306, 0.7101]], "relaxed_in": "r²SCAN+rVV10", "before_relaxation": {"source": "a calculated one from the Alexandria database", "space_group": "C2/m", "cell": {"a": 7.379, "b": 12.781, "c": 8.075, "beta": 107.74}, "sites": [["K", "2a", 0, 0, 0], ["K", "4g", 0, 0.334, 0], ["Pm", "2d", 0, 0.5, 0.5], ["Tb", "4h", 0, 0.1668, 0.5], ["Se", "4i", 0.2305, 0, 0.7071], ["Se", "8j", 0.2383, 0.3308, 0.7071]]}}, "values": {"formation_energy_eV_per_atom": -2.053, "energy_above_hull_meV_per_atom": 1, "band_gap_eV": 2.19, "gap_is_direct": false, "least_direct_gap_eV": 2.66, "density_g_per_cm3": 5.01, "volume_Å3_per_atom": 29.12, "magnetic_order_without_4f_moments": "none", "dimensions_of_bonding": 3, "is_polar": false, "nearest_neighbours_Å": {"Tb–Se": 2.89, "Pm–Se": 2.94, "K–Se": 3.25}, "neighbours": {"K1": "6 Se (2 at 3.25 and 4 at 3.29 Å) [KSe₆ octahedron, angles 80 to 100°]", "K2": "6 Se (2 at 3.26, 2 at 3.28 and 2 at 3.29 Å) [KSe₆ octahedron, angles 79 to 101°]", "Pm": "6 Se at 2.94 Å [PmSe₆ octahedron, angles 86 to 94°]", "Tb": "6 Se at 2.89 Å [TbSe₆ octahedron, angles 86 to 93°]", "Se1": "2 Tb at 2.89 Å, 1 Pm at 2.94 Å and 3 K (1 at 3.25 and 2 at 3.28 Å)", "Se2": "2 Tb at 2.89 Å, 1 Pm at 2.94 Å and 3 K (1 at 3.26 and 2 at 3.29 Å)"}, "lowest_mixture_of_other_formulas": [{"formula": "KTbSe2", "space_group": "R-3m", "share_of_atoms": 0.667, "formation_energy_eV_per_atom": -2.06, "structure_is_by_analogy": true}, {"formula": "KPmSe2", "space_group": "R-3m", "share_of_atoms": 0.333, "formation_energy_eV_per_atom": -2.043, "structure_is_by_analogy": true}], "energy_above_that_mixture_meV_per_atom": 1}, "notes_on_the_results": {"notes": ["Through its 6 Se, Pm shares edges with 6 Tb. Through its 6 Se, Tb shares edges with 3 Pm and 3 Tb. That count leaves out K.", "No moments survive from a start with parallel spins.", "The band gap is indirect, from Γ to the zone-boundary point k = (0, 1, 0). The least direct gap lies at a point near k = (0, 0.85, 0). Here k is in the reciprocal axes of the conventional cell."], "on_the_method": {"known_error": "On compounds with a large volume per atom in our tests, it missed measured formation enthalpies by 0.06 eV per atom and volumes by 1.7% on average. Its competing phases and elements may have used any of our builds. Put on one zero, their energies agreed within 0.13 meV per atom in nine of ten, but about one magnetic run in fifty ended in another state."}}, "run_times": {"relaxation_and_ground_state": ["The learned potential PET-OMat, first guess at the structure, which DFT may not use (12 atoms): 11 s on 4 vCPUs (AMD EPYC).", "Our DFT code, r²SCAN+rVV10 single point (12 atoms, 24 k-points, spin-polarised): 31 s on 4 vCPUs (Intel Xeon).", "Our DFT code, r²SCAN+rVV10 single point (12 atoms, 108 k-points): 11 s on 16 vCPUs (Intel Xeon).", "Our DFT code, r²SCAN+rVV10 relaxation (12 atoms, 24 k-points, 5 steps): 7 s on 16 vCPUs (Intel Xeon).", "Our DFT code, r²SCAN+rVV10 single point with band energies, 3 runs (12 atoms, 30 k-points): from 9 s (bands at 38 k-points) to 11 s (bands at 47 k-points) on 16 vCPUs (Intel Xeon), summing to 31 s.", "Together these used 16 vCPU-minutes."]}}